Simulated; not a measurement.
{"formula": "Hf6Zr2Mn", "space_group": "P-62m", "property": "Bader charges", "method": {"name": "r²SCAN, with Bader's analysis of the density", "program": "our DFT code", "known_error": "In our tests on over 100 crystals, our DFT code's and VASP's mean charges of an element differed by 0.01 e in the median, and by about 0.3 e at most, in perchlorates, where our DFT code's match a calculation with all the electrons."}, "notes": ["Sites are numbered by element in the order of the structure's list, and are given only where an element's atoms differ by 0.05 e or more.", "A range is over the atoms of one site, which the magnetic order or its distortion makes unlike.", "A Bader charge is not an oxidation state: in a salt it's usually smaller, and in an alloy it also counts how the atoms share the space.", "Our own script averages the atoms' charges, and gives any maximum of the density on a bond between two like atoms of a non-metal or metalloid to those atoms.", "Electrons between the atoms, as in an electride, count as an atom's unless the density has a maximum there.", "The values leave out spin–orbit coupling.", "The remaining notes are on the crystal's structure and ground state.", "r²SCAN can give a metal moments that are too large, or that the real one lacks, and can choose the wrong order."], "caution": "The crystal's structure or ground state is in some doubt; see the notes after the results.", "values": {"mean_charges_e": {"Hf": 0.29, "Zr": -0.3, "Mn": -1.17}, "charges_of_unlike_sites_e": {"Hf1": {"from": 0.25, "to": 0.31}, "Hf2": 0.31, "Zr": {"from": -0.37, "to": -0.22}}, "mean_basin_volumes_Å3": {"Hf": 21.2, "Zr": 23.6, "Mn": 21.4}}, "structure": {"cell": {"a": 8.452, "c": 3.163}, "sites": [["Hf", "3f", 0.29, 0, 0], ["Hf", "3g", 0.6468, 0, 0.5], ["Zr", "2c", "1/3", "2/3", 0], ["Mn", "1b", 0, 0, 0.5]], "relaxed_in": "r²SCAN", "starting_structure": "a calculated one from the Alexandria database"}, "ground_state": {"method": "r²SCAN", "program": "our DFT code", "energy_above_hull_meV_per_atom": 79, "magnetic_order": "antiferromagnetic", "kind_of_order_is_decided_in_this_method": false}, "notes_on_the_results": {"notes": ["The remaining notes are on the crystal's structure and ground state.", "The magnetic order is undecided, since the lowest states are too close to rank with confidence.", "In its magnetic order, a distortion shifts atoms by up to 0.08 Å, which is averaged out in the structure that is given."]}, "run_times": {"this_property": ["Our DFT code, r²SCAN single point with Bader charges (36 atoms, 144 k-points, spin-polarised): 3.8 min on 16 vCPUs (AMD EPYC)."]}}